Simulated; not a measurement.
{"material": "amorphous Ta₂O₅", "defect": "Co in place of Ta", "method": "These results are calculated by density functional theory, in the hybrid HSE06 unless a key names another functional. The film is modelled by 6 periodic cells, with no surface, which were chosen from 8 for a low energy and a wide gap. First the learned potential PET-MAD-S 1.6 quenched them from the melt at about 70 K/ps, with springs to keep hot anions from pairing. r²SCAN then aged each by keeping whichever of over 100 local disturbances lowered it, and r²SCAN+rVV10 relaxed it to zero stress. Plain r²SCAN then relaxed its atoms once more. Each site is a random Ta atom of a cell. The film only relaxes about the defect, and isn't melted or annealed with it, so an impurity that was there during growth may be bonded otherwise. Our plane-wave PAW DFT code relaxed each charge at fixed volume and spin, first in r²SCAN (500 eV) from distorted starts and from the neighbouring charges' structures, and then in HSE06 (450 eV) from the best of those, at Γ. Spin–orbit coupling and zero-point motion are left out. Charged cells have Kumagai and Oba's correction, and vertical levels that of Gake et al., both in our own code, with the film's dielectric constants from perturbation theory in r²SCAN, at Γ in one to three of its cells.", "known_error": "In our tests, mostly on vacancies, H and main-group guests in oxides and nitrides, a site's thermodynamic level in HSE06 moved by 0.05 eV in VASP at the same structures (root mean square), by 0.2 in a cell four times as large, and by 0.2 with 60% more starts, which moved a mean of six sites by 0.1. Most hardly moved, and a few by 1 eV or more. Those starts moved HSE06's vertical levels by 0.4 eV, and formation energies in both HSE06 and r²SCAN by 0.2, apart from two sites in Si₃N₄. Where we compared them, HSE06's gaps of such cells lay from about 1.5 eV under measured ones (SiO₂ and AlN) to about 1 over (Nb₂O₅), so whether a level near an edge is in a real film's gap isn't settled.", "check_against_measurements": "In HSE06, eleven vertical levels in amorphous oxides were 0.9 eV from measured absorption, photoemission and detrapping energies (root mean square), which misses our bar of 0.6, though an absorption also has the attraction that these leave out. The error in a change was 1.2 eV, against 2.1 for predicting none. HSE06's thermodynamic levels in two silicate glasses failed against redox potentials in melts: under 80% of pairs were in order, and changes were worse than predicting none. A melt compensates each charge and these cells don't, and the errors follow the defect's charge, by about 1 eV for each unit.", "warnings": [], "definitions": "A level is the Fermi level at which two relaxed charges are equal in energy, whatever barrier lies between them. A vertical level keeps the atoms of its first charge, and has no attraction between electron and hole. Each method's edges are its own highest filled and lowest empty levels of the same cell with nothing added. They can be tail states, and they and the film's own traps can lie on the miscoordinated atoms that a fast quench leaves. U is the level at which a charge gains an electron less that at which it loses one. It is given only at sites where every carrier is on or beside the defect, and the spin on the Co changes in both steps with no bond between anions made or broken, so its mean needn't be the difference of the mean levels. A carrier counts as spread if under about half of it lies in a sphere of 15 atoms' volume. So small a cell can't hold a shallow, hydrogen-like state. A state with no unpaired electron is spin-restricted. Each method has its own state of each charge, which is the lowest that it found, except that one with a spread carrier has to be 0.7 eV lower to count, and one with a carrier trapped elsewhere 0.5 eV. Charges that weren't tried can be lower, as the film itself can trap further carriers. A bond is any contact within 0.45 Å of the covalent radii's sum that no third atom bridges at over 80°. Formation energies have the Fermi level at the method's own valence edge, and exchange atoms with fcc Co and bcc Ta. They leave out what the glass itself gained, where undoing the defect shows a gain. If the Co held all the change, its formal valence would be the charge plus 5.", "charges_tried": ["0", "−1", "−2", "−3", "−4"], "sites": 6, "levels": [{"charges": "0/−1", "above_valence_edge_in_hse06_ev": {"mean": 1.54, "standard_deviation": 0.56, "sites": 6}, "below_conduction_edge_in_hse06_ev": {"mean": 3.34, "standard_deviation": 0.5, "sites": 6}, "above_valence_edge_by_site_in_hse06_ev": [1.62, 1.96, 0.84, 2.34, 1.02, 1.48], "above_valence_edge_where_all_carriers_are_on_or_beside_the_defect_in_hse06_ev": {"mean": 1.53, "standard_deviation": 0.63, "sites": 5}, "above_valence_edge_in_r2scan_ev": {"mean": 0.83, "standard_deviation": 0.24, "sites": 6}, "notes_on_hse06": ["At 2 of the 6 sites the spin changes on the atoms beside the Co, and hardly on the Co itself.", "At 1 of the 6 sites a carrier lies mainly on the film's atoms beyond the defect's first neighbours at charge −1, in a trap that the film has anyway or that the defect made."]}, {"charges": "−1/−2", "above_valence_edge_in_hse06_ev": {"mean": 1.51, "standard_deviation": 0.18, "sites": 6}, "below_conduction_edge_in_hse06_ev": {"mean": 3.37, "standard_deviation": 0.2, "sites": 6}, "above_valence_edge_by_site_in_hse06_ev": [1.74, 1.43, 1.28, 1.42, 1.48, 1.72], "above_valence_edge_where_all_carriers_are_on_or_beside_the_defect_in_hse06_ev": {"mean": 1.46, "standard_deviation": 0.16, "sites": 5}, "above_valence_edge_in_r2scan_ev": {"mean": 1.25, "standard_deviation": 0.15, "sites": 6}, "notes_on_hse06": ["At 3 of the 6 sites the spin changes on the atoms beside the Co, and hardly on the Co itself.", "At 1 of the 6 sites a carrier lies mainly on the film's atoms beyond the defect's first neighbours at charge −1, in a trap that the film has anyway or that the defect made."]}, {"charges": "−2/−3", "above_valence_edge_in_hse06_ev": {"mean": 2.59, "standard_deviation": 0.2, "sites": 6}, "below_conduction_edge_in_hse06_ev": {"mean": 2.3, "standard_deviation": 0.15, "sites": 6}, "above_valence_edge_by_site_in_hse06_ev": [2.42, 2.6, 2.48, 2.88, 2.38, 2.77], "above_valence_edge_in_r2scan_ev": {"mean": 2.2, "standard_deviation": 0.19, "sites": 6}}, {"charges": "−3/−4", "above_valence_edge_in_hse06_ev": {"mean": 4.93, "standard_deviation": 0.18, "sites": 6}, "below_conduction_edge_in_hse06_ev": {"mean": -0.05, "standard_deviation": 0.22, "sites": 6}, "above_valence_edge_by_site_in_hse06_ev": [4.97, 4.87, 5.22, 4.96, 4.91, 4.66], "above_valence_edge_where_all_carriers_are_on_or_beside_the_defect_in_hse06_ev": {"mean": 4.94, "standard_deviation": 0.04, "sites": 2}, "above_valence_edge_in_r2scan_ev": {"mean": 4.0, "standard_deviation": 0.35, "sites": 6}, "notes_on_hse06": ["At 4 of the 6 sites it lies above the conduction edge, so charge −4 is at best metastable.", "At 4 of the 6 sites a carrier lies mainly on the film's atoms beyond the defect's first neighbours at charge −4, in a trap that the film has anyway or that the defect made."]}, {"charges": "0/−2", "above_valence_edge_in_hse06_ev": {"mean": 1.53, "standard_deviation": 0.31, "sites": 6}, "below_conduction_edge_in_hse06_ev": {"mean": 3.36, "standard_deviation": 0.26, "sites": 6}, "above_valence_edge_by_site_in_hse06_ev": [1.68, 1.69, 1.06, 1.88, 1.25, 1.6], "above_valence_edge_in_r2scan_ev": {"mean": 1.04, "standard_deviation": 0.18, "sites": 6}}], "vertical_levels": [{"from_charge": "0", "to_charge": "−1", "above_valence_edge_in_hse06_ev": {"mean": 3.09, "standard_deviation": 0.66, "sites": 6}, "below_conduction_edge_in_hse06_ev": {"mean": 1.79, "standard_deviation": 0.67, "sites": 6}, "above_valence_edge_by_site_in_hse06_ev": [3.95, 3.2, 3.19, 3.38, 1.94, 2.88]}, {"from_charge": "−1", "to_charge": "0", "above_valence_edge_in_hse06_ev": {"mean": 0.17, "standard_deviation": 0.18, "sites": 3}, "below_conduction_edge_in_hse06_ev": {"mean": 4.77, "standard_deviation": 0.21, "sites": 3}, "above_valence_edge_by_site_in_hse06_ev": [null, null, null, 0.18, -0.01, 0.35], "notes_on_hse06": ["At 3 of the 6 sites there is no value, as a carrier lay away from the defect, the orbital nearest the gap wasn't the defect's, the changed state wasn't found on it, or a calculation failed. The mean leaves such sites out.", "At 1 of the 6 sites it lies within the valence band."]}, {"from_charge": "−1", "to_charge": "−2", "above_valence_edge_in_hse06_ev": {"mean": 2.91, "standard_deviation": 0.53, "sites": 5}, "below_conduction_edge_in_hse06_ev": {"mean": 1.98, "standard_deviation": 0.55, "sites": 5}, "above_valence_edge_by_site_in_hse06_ev": [null, 2.87, 2.71, 2.67, 2.5, 3.82], "notes_on_hse06": ["At 1 of the 6 sites there is no value, as a carrier lay away from the defect, the orbital nearest the gap wasn't the defect's, the changed state wasn't found on it, or a calculation failed. The mean leaves such sites out."]}, {"from_charge": "−2", "to_charge": "−1", "above_valence_edge_in_hse06_ev": {"mean": 0.32, "standard_deviation": 0.13, "sites": 3}, "below_conduction_edge_in_hse06_ev": {"mean": 4.59, "standard_deviation": 0.08, "sites": 3}, "above_valence_edge_by_site_in_hse06_ev": [0.19, 0.33, null, 0.44, null, null], "notes_on_hse06": ["At 3 of the 6 sites there is no value, as a carrier lay away from the defect, the orbital nearest the gap wasn't the defect's, the changed state wasn't found on it, or a calculation failed. The mean leaves such sites out."]}, {"from_charge": "−2", "to_charge": "−3", "above_valence_edge_in_hse06_ev": {"mean": 3.77, "standard_deviation": 0.22, "sites": 6}, "below_conduction_edge_in_hse06_ev": {"mean": 1.12, "standard_deviation": 0.16, "sites": 6}, "above_valence_edge_by_site_in_hse06_ev": [3.61, 3.75, 3.66, 4.12, 3.54, 3.93]}, {"from_charge": "−3", "to_charge": "−2", "above_valence_edge_in_hse06_ev": {"mean": 1.57, "standard_deviation": 0.19, "sites": 6}, "below_conduction_edge_in_hse06_ev": {"mean": 3.32, "standard_deviation": 0.17, "sites": 6}, "above_valence_edge_by_site_in_hse06_ev": [1.47, 1.67, 1.47, 1.75, 1.28, 1.77]}, {"from_charge": "−4", "to_charge": "−3", "above_valence_edge_in_hse06_ev": {"mean": 3.66, "standard_deviation": 0.1, "sites": 2}, "below_conduction_edge_in_hse06_ev": {"mean": 1.21, "standard_deviation": 0.13, "sites": 2}, "above_valence_edge_by_site_in_hse06_ev": [3.73, null, null, null, 3.59, null], "notes_on_hse06": ["At 4 of the 6 sites there is no value, as a carrier lay away from the defect, the orbital nearest the gap wasn't the defect's, the changed state wasn't found on it, or a calculation failed. The mean leaves such sites out."]}], "u_by_charge_in_hse06_ev": {"−2": {"mean": 1.18, "standard_deviation": 0.39, "sites": 2}, "−3": {"mean": 2.54, "standard_deviation": 0.01, "sites": 2}}, "states_in_hse06": [{"charge": "0", "sites_by_where_its_carriers_lie": {"on or beside the defect": 6}, "sites_where_it_is_the_lowest_of_the_charges_tried_somewhere_in_the_gap": 6, "sites_by_unpaired_electrons": {"4": 3, "2": 2, "0": 1}, "sites_by_element_with_most_spin": {"Co": 4, "O": 1}, "sites_with_a_new_bond_between_anions": {"O–O": 3}, "spin_on_the_added_Co_where_the_state_has_unpaired_electrons": {"mean": 2.17, "standard_deviation": 1.13, "sites": 5}, "bonds_of_the_added_Co": {"O": {"mean_number": 5.2, "mean_length_angstrom": 1.86}}, "formation_energy_in_r2scan_ev": {"mean": 9.26, "standard_deviation": 0.39, "sites": 6}}, {"charge": "−1", "sites_by_where_its_carriers_lie": {"on or beside the defect": 5, "some trapped elsewhere in the film": 1}, "sites_where_it_is_the_lowest_of_the_charges_tried_somewhere_in_the_gap": 4, "sites_by_unpaired_electrons": {"5": 4, "3": 1, "1": 1}, "sites_by_element_with_most_spin": {"Co": 6}, "sites_with_a_new_bond_between_anions": {"O–O": 1}, "the_guests_spin_and_bonds_are_of": "the 5 of these sites with no carrier elsewhere", "spin_on_the_added_Co_where_the_state_has_unpaired_electrons": {"mean": 2.78, "standard_deviation": 1.04, "sites": 5}, "bonds_of_the_added_Co": {"O": {"mean_number": 5.0, "mean_length_angstrom": 1.88}}, "formation_energy_in_r2scan_ev": {"mean": 10.08, "standard_deviation": 0.34, "sites": 6}}, {"charge": "−2", "sites_by_where_its_carriers_lie": {"on or beside the defect": 6}, "sites_where_it_is_the_lowest_of_the_charges_tried_somewhere_in_the_gap": 6, "sites_by_unpaired_electrons": {"4": 6}, "sites_by_element_with_most_spin": {"Co": 6}, "spin_on_the_added_Co_where_the_state_has_unpaired_electrons": {"mean": 3.19, "standard_deviation": 0.02, "sites": 6}, "bonds_of_the_added_Co": {"O": {"mean_number": 5.0, "mean_length_angstrom": 1.95}}, "formation_energy_in_r2scan_ev": {"mean": 11.33, "standard_deviation": 0.31, "sites": 6}}, {"charge": "−3", "sites_by_where_its_carriers_lie": {"on or beside the defect": 6}, "sites_where_it_is_the_lowest_of_the_charges_tried_somewhere_in_the_gap": 6, "sites_by_unpaired_electrons": {"3": 6}, "sites_by_element_with_most_spin": {"Co": 6}, "spin_on_the_added_Co_where_the_state_has_unpaired_electrons": {"mean": 2.73, "standard_deviation": 0.02, "sites": 6}, "bonds_of_the_added_Co": {"O": {"mean_number": 4.5, "mean_length_angstrom": 2.01}}, "formation_energy_in_r2scan_ev": {"mean": 13.52, "standard_deviation": 0.45, "sites": 6}}, {"charge": "−4", "sites_by_where_its_carriers_lie": {"some trapped elsewhere in the film": 4, "on or beside the defect": 2}, "sites_where_it_is_the_lowest_of_the_charges_tried_somewhere_in_the_gap": 2, "sites_by_unpaired_electrons": {"2": 3, "4": 3}, "sites_by_element_with_most_spin": {"Co": 6}, "the_guests_spin_and_bonds_are_of": "the 2 of these sites with no carrier elsewhere", "spin_on_the_added_Co_where_the_state_has_unpaired_electrons": {"mean": 2.33, "standard_deviation": 0.1, "sites": 2}, "bonds_of_the_added_Co": {"O": {"mean_number": 5.0, "mean_length_angstrom": 2.1}}, "formation_energy_in_r2scan_ev": {"mean": 17.53, "standard_deviation": 0.61, "sites": 6}}], "film": {"cells": 6, "atoms_in_a_cell": {"O": 75, "Ta": 30}, "atoms_of_all_its_cells_by_number_of_bonds_in_r2scan": {"O": {"2": 305, "3": 144, "4": 1}, "Ta": {"4": 2, "5": 50, "6": 109, "7": 18, "8": 1}}, "density_in_r2scan_rvv10_g_per_cm3": 7.66, "static_dielectric_constant_in_r2scan": 22.49, "electronic_dielectric_constant_in_r2scan": 4.44, "gap_in_hse06_ev": 4.88, "gap_in_r2scan_ev": 3.78, "cells_found_to_trap_one_hole_stably_with_nothing_added_in_hse06": "6 of 6", "level_of_that_hole_above_valence_edge_in_hse06_ev": {"mean": 1.01, "standard_deviation": 0.08, "sites": 6}, "cells_found_to_trap_one_electron_stably_with_nothing_added_in_hse06": "6 of 6", "level_of_that_electron_above_valence_edge_in_hse06_ev": {"mean": 4.6, "standard_deviation": 0.14, "sites": 6}}, "run_times": ["a batch of r²SCAN relaxations in our DFT code, 152 runs (105 atoms): 13 to 1,058 s each on 16 vCPUs (AMD EPYC, Intel Xeon).", "a batch of HSE06 relaxations in our DFT code, 55 runs (105 atoms): 47 to 6,156 s each on 16 vCPUs (AMD EPYC).", "a batch of HSE06 single points in our DFT code, 6 runs (105 atoms): 595 to 798 s each on 16 vCPUs (AMD EPYC)."]}